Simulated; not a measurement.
{"property": "capture of carriers at a defect's level", "host": "β-Si₃N₄", "formula": "Si3N4", "space_group": "P6_3/m", "defect": "an interstitial Pt", "symbol": "Pt_i", "level": "(+1/0)", "series": ["Capture at the levels of Pt_i in β-Si₃N₄", "Capture at the (+1/0) level of Pt_i in β-Si₃N₄, alone and with a neighbouring defect", "Capture at the (+1/0) level of interstitials in β-Si₃N₄", "Capture at the (+1/0) level of interstitial Pt, in several hosts"], "method": "Every value is calculated by DFT, and not measured, in our plane-wave PAW DFT code. Each is under its method's name: the screened hybrid HSE06; DD-r²SCAN, which is r²SCAN with a share of 1/ε∞ = 0.248 of unscreened exact exchange; the middle-range hybrid HISS; or plain r²SCAN, whose gap is too narrow. The cell has 168 sites, on r²SCAN's lattice, with one mean-value k-point and smooth cutoffs centred on 480 eV (HSE06 and HISS) and 570 eV (DD-r²SCAN and r²SCAN). Each charge's start came from a search of many sites, shapes and spins in r²SCAN and HSE06. HSE06 relaxed those starts. To find two states that a downhill path joins, one charge's structure is then given the other charge and relaxed. Each method relaxed both states at those spins, and followed each along the line through the minima, with closed shells kept unpolarised. Lower electronic states were searched for at both minima's structures, and not at the other points. The points take a looser SCF tolerance than the default, which moved a test's energy by under 0.2 meV. Where the carrier leaves its orbital on the defect, the difference of the two curves is extended as a straight line. Levels have Kumagai and Oba's correction (Phys. Rev. B 89, 195205), and count from that method's own band edges. The ions beyond the cell are added, as a second vibration that a point charge displaces, to the relaxation energies, Huang–Rhys factors, light, barriers and cross-sections. Cross-sections follow Alkauskas, Yan and Van de Walle (Phys. Rev. B 90, 075202), on each method's anharmonic curves. All take HSE06's electron–phonon coupling with the bands within 26 meV of the edge, uncorrected for the cell's charge, and a point charge's Sommerfeld factor at HSE06's harmonic mean mass. That analysis is by our own code. There is no spin–orbit coupling, dispersion term, vibrational entropy or narrowing of the gap by vibrations.", "lab_check": {"result": "This kind missed most of the marks that were set before it was compared with measurements. Only its levels passed. The figures are HSE06's, mostly for Si, Ge and GaN, and no gate oxide or silicon nitride was checked.", "levels": "Passed in HSE06 and DD-r²SCAN, and missed in the other two. 55 of 57 were found, and missed by 0.13 eV on average (10% of the gap), and by up to 0.67. DD-r²SCAN's missed by 0.13, HISS's by 0.18 and r²SCAN's by 0.28. Differences within a host missed by 0.14 eV, which is 90% of their mean size, though those over 0.2 eV had the right sign in 93% of pairs. The only three in oxides (Ga₂O₃ and ZnO) were all about 0.4 eV too shallow (34 to 71% of their depth). HSE06's gaps of GaN and AlN are 8% too narrow, and the other hybrids' 5 to 16% too wide. Oxides' gaps may be further off.", "relaxation_energies": "Missed. 20 were too large by 0.17 eV on average (53% of the measured mean), as an offset and not a factor, and the other hybrids' were larger still. In GaN about 0.07 eV of that comes from how the measured ones are defined. Changes within a host were good to 28%, and those over 0.1 eV had the right sign in 96% of pairs. Ten phonon energies were 37% too low, largely as they leave out the ions beyond the cell.", "light": "Missed. All 16 energies were too low, by 0.45 eV on average (17%; DD-r²SCAN's missed by 12% and HISS's by 11%) and by up to 1.3 in ZnO, though changes over 0.2 eV within a host all had the right sign. Ten widths in GaN were within 11% on average, but their order was unreliable.", "cross_sections": "Missed badly. 30 of 44 got a value. The 16 that release under three times their relaxation energy were off by a median factor of 10, and by up to 10⁵. The other 14 were off by a median factor of about 6,000, and by up to 10¹⁰ or more, nearly all too low, as were all 7 at attractive centres.", "barriers": "Missed. The cross-sections' own had a value for only 11, which missed by 0.02 eV on average, or as much as their size. Of the 16 classical barriers on the curves, 8 were under 0.1 eV, and the rest were 0.12 to 2.3 eV. So a high barrier or a small cross-section here doesn't show that the real capture is slow."}, "known_error": "A random sample, of 69 levels of 25 defects, was repeated in HSE06 in a cell about twice as large, at one k-point. In gaps over 2 eV the levels moved by 0.3% of the gap on average, the relaxation energies by 1.5% of their mean and the barriers by 5% of theirs. In narrower gaps those were 1.3%, 7% and 27%, the last mostly in a few cases. Cross-sections typically moved under twofold, but at worst by over 10⁵ (in Ge). By the later, fuller set of those repeats, about one in nine distances between the minima, and one in seven Huang–Rhys factors, moved by 10% or more. Searching 26 crossings in all coordinates changed their barriers by about 20% of their mean, and lowered 5 by over 0.1 eV. In a small cell, VASP's HSE06 repeated 172 sums of the two relaxation energies to 0.3% of their mean in the wider gaps, and to 0.5% in the narrower. In one more it ended in another electronic state, and was 55% higher. A barrier that rests on an extended curve is rough. Searching 47 defects again, with three times the random moves, found a state that was over 0.1 eV lower at 5 of their 154 stable charges (3%), all in oxides.", "definitions": "Q is the mass-weighted distance along the straight line from the higher charge's minimum (x = 0) to the lower's (x = 1). A charge's relaxation energy is its energy at the other's structure above its own minimum. Its phonon energy is from the cell's curvature along Q about that minimum, and its Huang–Rhys factor counts the phonons in its relaxation. A barrier on the curves is the least classical energy at which the two states meet, with the carrier at its band's edge. Tunnelling or a crossing off the line can make a real activation energy far lower, and a repulsive centre's field adds to it. Marcus's is (released − λ)²/4λ, for the mean relaxation energy λ, where the two are within twofold. A capture is inverted if it releases more than the final charge's relaxation energy. Light's energies are vertical ones, between the level and that band's edge. They're given where they lie in the gap and both charges keep the carrier on the defect, and don't show that it glows. A width is at half height, for a Gaussian. It takes one vibration along the line for all those in the cell, and so is narrower than they would give wherever soft and stiff ones both take part. A cross-section is for direct capture by many phonons alone, into one final structure, and is the coefficient over √(3kT/m), with the density-of-states mass. It leaves out capture through excited or hydrogen-like states, other vibrations, Auger capture and light, so a real one can be far larger. The carrier is taken to be in its band, though many oxides trap holes by themselves. A host's atom between the sites, with an empty site beside it, has sometimes just swung aside by about 1 Å, with its bonds whole. A small v is a vacancy.", "notes_with_values_in_HSE06_unless_they_name_another_method": ["Some of these results are doubtful; see the notes after them."], "band_gap_eV": {"HSE06": 5.77, "DD-r²SCAN": 6.95, "HISS": 6.62, "r²SCAN": 4.99}, "level_above_valence_band_eV": {"HSE06": 1.85, "DD-r²SCAN": 2.5, "HISS": 2.54, "r²SCAN": 1.22}, "distance_between_the_minima_u½Å": {"HSE06": 10.04, "DD-r²SCAN": 10.04, "HISS": 10.04, "r²SCAN": 10.06}, "longest_move_of_an_atom_Å": {"HSE06": 0.69, "DD-r²SCAN": 0.69, "HISS": 0.69, "r²SCAN": 0.69}, "part_of_each_relaxation_energy_from_ions_beyond_the_cell_eV": 0.21, "states": [{"charge": 1, "net_spin_μB": 1, "structure_in_HSE06": "One Pt lies between the sites, with 6 N at 2.40 to 2.66 Å and 6 Si at 2.80 to 2.84 Å. Only an atom's twelve nearest neighbours are counted, and others may be as near as the last.", "relaxation_energy_eV": {"HSE06": 1.08, "DD-r²SCAN": 1.13, "HISS": 1.13, "r²SCAN": 1.0}, "phonon_energy_meV": {"HSE06": 10, "DD-r²SCAN": 11, "HISS": 11, "r²SCAN": 10}, "Huang_Rhys_factor": {"HSE06": 86.0, "DD-r²SCAN": 89.0, "HISS": 89.0, "r²SCAN": 80.0}}, {"charge": 0, "net_spin_μB": 0, "structure_in_HSE06": "One Pt lies between the sites, with 9 N at 2.37 to 2.91 Å and 3 Si at 2.67 to 2.68 Å. Only an atom's twelve nearest neighbours are counted, and others may be as near as the last.", "relaxation_energy_eV": {"HSE06": 1.41, "DD-r²SCAN": 1.43, "HISS": 1.44, "r²SCAN": 1.39}, "phonon_energy_meV": {"HSE06": 13, "DD-r²SCAN": 13, "HISS": 13, "r²SCAN": 13}, "Huang_Rhys_factor": {"HSE06": 92.0, "DD-r²SCAN": 93.0, "HISS": 94.0, "r²SCAN": 90.0}}], "electron_capture": {"reaction": "Pt_i(+1) + e⁻ → Pt_i(0)", "centre": "attractive", "energy_released_eV": {"HSE06": 3.92, "DD-r²SCAN": 4.45, "HISS": 4.09, "r²SCAN": 3.77}, "barrier_on_the_curves_eV": {"HSE06": "not found, as the level stops moving", "DD-r²SCAN": "not found, as the level stops moving", "HISS": "not found, as the level stops moving", "r²SCAN": "not found, as the level stops moving"}, "Marcus's_barrier_eV": {"HSE06": 1.43, "DD-r²SCAN": 1.97, "HISS": 1.52, "r²SCAN": 1.39}, "emitted_light_eV": {"HSE06": 2.51, "DD-r²SCAN": 3.02, "HISS": 2.65, "r²SCAN": 2.38}, "its_width_at_0_K_eV": {"HSE06": 0.41, "DD-r²SCAN": 0.41, "HISS": 0.41, "r²SCAN": 0.41}, "absorbed_light_that_frees_the_carrier_eV": {"HSE06": 5.0, "DD-r²SCAN": 5.58, "HISS": 5.22, "r²SCAN": 4.76}, "no_cross_section": "The curves give none."}, "hole_capture": {"reaction": "Pt_i(0) + h⁺ → Pt_i(+1)", "centre": "neutral", "energy_released_eV": {"HSE06": 1.85, "DD-r²SCAN": 2.5, "HISS": 2.54, "r²SCAN": 1.22}, "barrier_rests_on_an_extended_curve_in": "HSE06, DD-r²SCAN, HISS and r²SCAN", "barrier_on_the_curves_eV": {"r²SCAN": 0.01}, "Marcus's_barrier_eV": {"HSE06": 0.07, "DD-r²SCAN": 0.29, "HISS": 0.3, "r²SCAN": 0.0}, "emitted_light_eV": {"HSE06": 0.76, "DD-r²SCAN": 1.37, "HISS": 1.4, "r²SCAN": 0.23}, "absorbed_light_that_frees_the_carrier_eV": {"HSE06": 3.26, "DD-r²SCAN": 3.93, "HISS": 3.98, "r²SCAN": 2.61}, "doubts_on_the_cross_section": "The coupling along the line is very weak, as it is where symmetry forbids it, so other vibrations, or a band just past the edge, may carry the capture.", "direct_multiphonon_cross_section_at_300_K_cm²": {"HSE06": 6e-19, "DD-r²SCAN": 7.9e-22, "HISS": 4.7e-22, "r²SCAN": 1.7e-17}, "its_range_among_the_hybrids_in_decades": 3.1, "in_HSE06": {"coupling_eV_per_u½Å": 0.0003, "coupling_taken_at": "Pt_i(+1)", "Sommerfeld_factor_at_300_K": 1.0, "coefficient_at_300_K_cm³_per_s": 7e-12, "cross_section_cm²": {"150 K": 4.5e-19, "450 K": 8.4e-19}, "its_activation_energy_near_300_K_eV": 0.02}}, "agreement_between_methods": {"the_level_lies": {"in the gap's lower half": "HSE06, DD-r²SCAN, HISS and r²SCAN"}, "the_electron's_capture_is": {"inverted": "HSE06, DD-r²SCAN, HISS and r²SCAN"}, "the_hole's_capture_is": {"inverted": "HSE06, DD-r²SCAN, HISS and r²SCAN"}, "range_of_λ_among_the_hybrids_as_percent_of_its_mean": 3}, "atoms_in_HSE06": {"orbital_that_takes_the_carrier": "By Löwdin's projections at x = 0.5 and one k-point, which can make like atoms differ, it has 68% on Pt1 (mostly d), 7% on N2 (mostly p), 6% on N3 (mostly p), 6% on N4 (mostly p) and 6% on N1 (mostly p), and 1% on the half of the atoms that is furthest from the defect.", "bonds_and_near_distances_that_change_most_Å_from_+1_to_0": ["N2–Pt1 2.399 → 2.911", "N4–Pt1 2.406 → 2.910", "N5–Pt1 2.662 → 2.367", "Si2–N4 1.780 → 1.728", "Si3–N2 1.773 → 1.728", "Si1–N4 1.771 → 1.735"], "columns": "atom | place at x = 0, in Å from the defect's middle | move to x = 1, in Å | moments at x = 0 and 1, in μB | Bader charges likewise", "nearest_atoms": ["Pt1 | 0.00 0.00 0.00 | 0.00 0.00 0.69 | 0.69 0.00 | 0.29 -0.17", "N1 | 1.33 1.86 0.71 | 0.03 0.07 -0.02 | 0.07 0.00 | -2.28 -2.31", "N2 | -1.33 -1.86 -0.71 | -0.09 -0.20 -0.09 | 0.07 0.00 | -2.28 -2.38", "N3 | 0.99 -2.07 0.71 | 0.00 -0.08 -0.03 | 0.07 0.00 | -2.28 -2.31", "N4 | -1.00 2.07 -0.71 | -0.08 0.19 -0.09 | 0.07 0.00 | -2.28 -2.38", "N5 | -2.55 0.21 0.75 | 0.19 0.01 -0.07 | -0.01 0.00 | -2.36 -2.31", "Si1 | -2.50 1.14 -0.73 | 0.08 0.03 -0.06 | 0.00 0.00 | 3.18 3.18", "Si2 | -0.20 2.65 -2.20 | -0.02 0.04 -0.04 | 0.01 0.00 | 3.18 3.19", "Si3 | -2.22 -1.50 -2.20 | -0.01 -0.03 -0.03 | 0.01 0.00 | 3.19 3.19"]}, "curves_in_HSE06": {"columns": "x | Q in u½Å | the cell's energy in eV above its own minimum, of Pt_i(+1) | of Pt_i(0). Brackets mark a point that the curve leaves out, as one charge's electrons are changing their state there or before it, and a dash one that wasn't obtained.", "points": ["-1.16 | -11.63 | 2.452 | (3.688)", "-0.85 | -8.58 | 1.387 | 2.632", "-0.60 | -5.98 | 0.632 | 2.025", "-0.36 | -3.58 | 0.201 | 1.649", "0.00 | 0.00 | 0.000 | 1.207", "0.17 | 1.67 | 0.033 | 0.975", "0.33 | 3.35 | 0.121 | 0.717", "0.50 | 5.02 | 0.256 | 0.452", "0.67 | 6.69 | 0.441 | 0.220", "0.83 | 8.36 | 0.668 | 0.058", "1.00 | 10.04 | (0.879) | 0.000", "1.26 | 12.66 | (1.028) | 0.151", "1.52 | 15.27 | – | 0.581", "1.83 | 18.36 | – | 1.337", "2.23 | 22.42 | – | 2.487"]}, "host_crystal": {"primitive_cell_Å": ["0.0000 0.0000 -2.9061", "3.8027 -6.5865 0.0000", "-7.6055 0.0000 0.0000"], "supercell_matrix": [[0, 2, 1], [0, 1, -1], [-4, -1, 0]], "nearest_image_Å": 13.2, "means_over_directions_in_r²SCAN": {"optical_permittivity": 4.02, "static_permittivity": 7.75, "mean_longitudinal_optical_phonon_meV": 130}, "masses_of_one_band_and_valley_in_HSE06": {"electron": {"density_of_states": 0.71, "harmonic_mean": 0.47}, "hole": {"density_of_states": 1.0, "harmonic_mean": 0.96}}}, "notes_on_the_results": {"notes_with_values_in_HSE06_unless_they_name_another_method": ["In HSE06, DD-r²SCAN, HISS and r²SCAN the level stops moving along the line before it reaches the conduction band. An excited state, which an extended curve may follow, or other motions could still take it there, so this doesn't show that electrons are captured slowly.", "In HSE06, DD-r²SCAN, HISS and r²SCAN the carrier changes its orbital on the defect between the minima. The curves keep to one orbital, so barriers beyond that change are less sure.", "In HSE06, DD-r²SCAN, HISS and r²SCAN an atom moves by over 0.6 Å, so one straight vibration describes the change only roughly."]}, "run_times": ["HSE06 relaxation and search for lower electronic states in our DFT code, 3 runs (169 atoms): 16 to 23 s each on one H100.", "HSE06 in our DFT code: both charges' relaxations, the points of both curves, and the searches for lower electronic states (169 atoms): 190 s on one H100.", "HSE06 relaxation of the perfect supercell, and band edges in the primitive cell, in our DFT code (168 atoms): 27 s on one H200.", "HSE06 electron–phonon couplings with the band edges in our DFT code (169 atoms): 109 s on one H100.", "DD-r²SCAN in our DFT code: both charges' relaxations, the points of both curves, and the searches for lower electronic states (169 atoms): 275 s on one H100.", "DD-r²SCAN relaxation of the perfect supercell, and band edges in the primitive cell, in our DFT code (168 atoms): 15 s on one H200.", "HISS in our DFT code: both charges' relaxations, the points of both curves, and the searches for lower electronic states (169 atoms): 271 s on one H100.", "HISS relaxation of the perfect supercell, and band edges in the primitive cell, in our DFT code (168 atoms): 37 s on one H200.", "r²SCAN in our DFT code: both charges' relaxations, the points of both curves, and the searches for lower electronic states (169 atoms): 1,171 s on 32 vCPUs (AMD EPYC 9755).", "r²SCAN relaxation of the perfect supercell, and band edges in the primitive cell, in our DFT code (168 atoms): 10 s on 32 vCPUs (AMD EPYC)."]}